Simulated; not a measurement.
{"defect": "C in place of N", "passivant": "H", "place": "1.3 Å into the GaN from interface 1, the Ga face, (0001), of GaN under SiO₂", "stack": "SiO₂ on the polar faces of GaN", "series": ["H beside C on the N site of GaN in a stack of SiO₂ on the polar faces of GaN, by its depth at interface 1, the Ga face, (0001), of GaN under SiO₂"], "model": "The clean cell has 266 atoms and is 11.5 × 11.5 Å in the plane. It repeats 12 Å of GaN and 13 Å of amorphous SiO₂, with no vacuum. In the plane the GaN has r²SCAN's lattice constant (a = 3.184 Å). The film is one small, fully bonded network of about 2.3 g/cm³, which stands in for the glass. Interface 1 has 12 Ga–O bonds to the film. Interface 2 has seven N–Si and four N–Ga bonds to the film, with four Ga atoms in the film beside it. Both faces' bonding was chosen by counting electrons, to fill every bond and to offset the crystal's polarisation. The cell has one threefold Ga atom and three threefold O atoms. The cell is one of 48 networks that were annealed by switching bonds under a model of springs, with six H atoms on chosen sorts of site. The learned potential PET-MAD relaxed the lowest, and r²SCAN chose among eight for a low energy, a clean gap, a small field in the channel and a usual density. The cell was aged until 47 anneals and pushes with PET-MAD proposed nothing that r²SCAN put 0.01 eV lower. r²SCAN then relaxed its atoms and its period. A real interface has many local structures, and this is only one.", "method": "Plane-wave PAW DFT in our DFT code, with waves that fade out about a cutoff of 510 eV and end at 561, the one k-point (¼, ¼, ¼) and 0.01 eV of Gaussian smearing. The meta-GGA r²SCAN and the screened hybrid HSE06 each relaxed all the atoms, at a fixed lattice. The learned potential PET-MAD, which knows no charge, relaxed 50 starts of the bare defect and 88 with the passivant, and proposed their forms. Rough neutral single points, and then the relaxed states' orbitals, suggested which charges could be stable with the Fermi level between about -1.0 and 4.8 eV on HSE06's scale below. No charge past ±4 was tried, nor past ±2 in a cell that differs from the clean one only by an O atom or an added H. This case is an exception, as its search went on to +6. r²SCAN relaxed the likeliest forms, and any that were built by rule, with the charge +5, +4, +3, +2, +1, 0, −1 or −3 when bare and +6, +5, +4, +3, +2, +1, 0, −1 or −2 with the passivant. In each charge that the bare defect or the passivated one held, it also relaxed any new form among the lowest two that another learned potential found from those forms and 32 or more distortions. For the bare and the passivated defect that search had two rounds, whose starts and forms are counted together, repeats included. The second had more and other distortions, and handed up to twice as many forms to r²SCAN. Since the first binding energies suggested that the two cells had settled differently, each was then also started from the other's stable states, with the passivant taken out or put in as ions. In the end, in the model of the images, one Gaussian and its dipole were replaced, unless that gave a lower energy, by three Gaussian charges of either sign, at the defect's centre and 4 Å above and below it, which add up to its own and are fitted to the far atoms' potential. The forms were then ranked again. HSE06 relaxed the lowest of them, and further starts. Each charge's lowest state was then solved again with a free spin and a search for lower electronic states. A charge counts only if it stays at the defect, and its periodic images are removed by this study's own solution of Komsa and Pasquarello's model for layered dielectrics. The single points are only of the charges that HSE06 holds. So small a cell can't show a shallow level. A layer's band edges are calculated apart, in the same functional on a k-mesh, and lined up by the potential at its inner atoms. They are the bulk material's, and lack a thin layer's confinement, though a monolayer's are those of the lone sheet. A crystal's have r²SCAN's shift from spin–orbit coupling, which nothing else has, and a glass's lie in the tails of its bands. No energy has vibrations or temperature.", "known_errors": "Against 10 measured activation energies of H₂'s reaction with dangling bonds and of the H's loss, with zero-point terms, HSE06 was 0.35 eV off on average (16% of their size). That missed our marks, but beat predicting no change between like cases. The others' mean misses were: HISS 0.36 eV (17%), r²SCAN 0.39 eV (18%). At the Si and Ge of a channel, its barriers counted from H₂ in the gas were on average 0.33 eV too low (21%), and its energies to free an H atom 0.48 eV too high (18%). Some of the measured barriers count from H₂ dissolved in the oxide, which could move that first error by 0.1 eV (6%) either way. Those are all in Si, SiGe, SiC or SiO₂, and no other material's, passivant's or step's energy was checked. r²SCAN's anharmonic X–H stretches were on average 2.6% from 12 measured ones, some of them on free surfaces. That failed our check, as it did no better between like cases than predicting no change. Against 10 measured levels of dangling bonds at Si and SiC under SiO₂, HSE06 was 0.58 eV off on average (28% of the gap). That failed our check, as it did no better between like cases than predicting no change. On Si its +1/0 levels were on average 0.31 eV too low (28%), and its 0/−1 levels 0.13 eV too high (12%). On SiC those of a C adatom over a second-layer C, which may not be the measured centre, were 2.01 eV too high (62%). On the hollow site, which was tried afterwards, its +1/0 level was 0.43 eV too low (13%), and its 0/−1 level 0.92 eV too high (28%). Against 46 measured levels of main-group defects in bulk crystals, placed in the middle of such stacks' channels, HSE06 gave a value for 43, and was 0.13 eV off on average (7% of the gap). That missed our marks, but beat predicting no change between like cases. Against 24 measured levels of transition metals placed likewise, HSE06 was 0.18 eV off on average (13% of the gap). That passed our check. Against 9 measured levels in insulators, which are less surely assigned, HSE06 gave a value for 7, and was 0.54 eV off on average (8% of the insulator's calculated gap), mostly too low. That missed our marks, but beat predicting no change between like cases. Against 36 measured valence offsets at insulators, HSE06 was 0.73 eV off on average (36% of their size), mostly too low. That missed our marks, but beat predicting no change between like cases. HSE06's isotropic hyperfine couplings were a median of 22% from 9 measured ones. That missed our marks, but beat predicting no change between like cases. This stack's HSE06 barrier for holes from GaN into amorphous SiO₂, at its (0001) face, is 1.16 eV (53%) under the median of 4 laboratories' measurements, which span 1.4 eV. This stack's HSE06 barrier for holes from GaN into amorphous SiO₂, at its (000-1) face, is 1.60 eV (60%) under the median of 2 laboratories' measurements, which span 1.1 eV. This stack's HSE06 barrier for electrons from GaN into amorphous SiO₂, at its (0001) face, is 0.31 eV (11%) over one laboratory's measurement. This stack's HSE06 barrier for electrons from GaN into amorphous SiO₂, at its (000-1) face, is 1.10 eV (52%) over one laboratory's measurement. A 4×4 k-mesh moved r²SCAN's formation energies of seven defects by up to 0.03 eV (about 1%) in a stack on Si that is 12 Å wide, and a Si vacancy's by 0.18 eV (about 5%) in one of 11 Å. The search for forms had one round unless the method says two, and it can miss a lower one, above all in a glass. After one round, a harder search put some charge over 0.1 eV lower in r²SCAN in 18 of 70 random defects, by 0.55 eV on average (19% of those formation energies) and up to 1.3. After two, a third round did so in 8 of 50 others, by 0.47 eV on average (23% of those formation energies) and up to 1.0. A state with fewer than two unpaired electrons had our DFT code's light search for lower electronic states, and its standard one lowered none of 180 such states. In 139 defects, VASP's r²SCAN levels on the same structures differed by 0.02 eV on average (0.8% of the first layer's HSE06 gap). In 73 cases drawn at random, a wider search from another seed found a passivated form over 0.1 eV lower in r²SCAN for 21, by up to 3.44 eV (74% of its binding energy). In 69 cases, VASP's r²SCAN binding energy on the same structures differed by 0.03 eV on average (0.5%).", "notes": ["In HSE06's charge +6, +5, +4, +3, +2, +1, 0 and −1 the passivant isn't bonded to C267, as it is in the rest. A level between the two sorts moves the passivant, which may have a barrier.", "The lone interstitial: In HSE06's charge +1 it brings the new bonds N8–Ga53 and N68–H267. In HSE06's charge −1 it brings the new bonds Ga48–H267, Ga55–H267 and Ga58–H267.", "Bare: In HSE06 these atoms have left their sites in the clean stack, by up to 4.2 Å: in charge +5, +4, +3 and +2, C267 and Ga149. The energies and levels of such a charge include that rearrangement.", "Bare: In HSE06's charge +5, +4, +3 and +2 one of the stack's own H atoms has left its bond (Ga141–H155), which makes another defect. Its energy and levels include that reaction.", "With the passivant: In HSE06 these atoms have left their sites in the clean stack, by up to 4.2 Å: in charge +6, +5, +4, +3 and +2, C267, Ga149 and O247; in charge −2, Ga149. The energies and levels of such a charge include that rearrangement.", "With the passivant: In charge +5 the atoms ended in different forms in HSE06 and r²SCAN, so part of their difference is one of structure.", "With the passivant: In HSE06's charge +6, +5, +4, +3 and +2 one of the stack's own H atoms has left its bond (Ga141–H155), which makes another defect. Its energy and levels include that reaction.", "With the passivant: The defect may have further levels in its own layer's wider gap, since a charge whose orbital lies in the bands of GaN can't be kept on it here.", "With the passivant: In charge +6 it lies 0.1 Å into the amorphous SiO₂ from interface 1, the Ga face, (0001), of GaN under SiO₂.", "With the passivant: In charge +5 it lies 0.1 Å into the amorphous SiO₂ from interface 1, the Ga face, (0001), of GaN under SiO₂.", "With the passivant: In charge +4 it lies 0.0 Å into the amorphous SiO₂ from interface 1, the Ga face, (0001), of GaN under SiO₂.", "With the passivant: In charge +3 it lies 0.0 Å into the amorphous SiO₂ from interface 1, the Ga face, (0001), of GaN under SiO₂.", "With the passivant: In charge +2 it lies 0.0 Å into the amorphous SiO₂ from interface 1, the Ga face, (0001), of GaN under SiO₂.", "With the passivant: In charge +1 it lies 0.2 Å into the amorphous SiO₂ from interface 1, the Ga face, (0001), of GaN under SiO₂.", "With the passivant: In charge 0 it lies 0.2 Å into the amorphous SiO₂ from interface 1, the Ga face, (0001), of GaN under SiO₂.", "With the passivant: At a level outside the gap of GaN, one of the two charges would in time give its carrier to those bands. It stays at the defect here, since this thin cell's gap is wider or its own atoms hold it."], "conventions": "Edges, levels and orbitals count from each functional's own valence edge of GaN, where that layer comes nearest to the bare defect, though a lone interstitial inside that layer counts from the edge at its own place. A built-in field makes that edge vary with depth, which moves any energy that changes the charge. A binding energy is what it takes to remove the passivant, and a reaction energy is negative where passivation gives energy off. An energy at an edge or at mid-gap has the Fermi level there in GaN, and each defect in its lowest held charge. Atoms keep their numbers in the clean stack, added ones follow those, and z runs across the layers. Each near atom is at its periodic image nearest the defect, so a bond may cross the cell's edge. An IAO charge is an atom's charge in our DFT code's intrinsic atomic orbitals.", "band_edges_eV": {"HSE06": {"GaN": {"valence": 0.0, "conduction": 3.21}, "amorphous SiO₂": {"valence": -1.03, "conduction": 6.44}}, "HISS": {"GaN": {"valence": 0.0, "conduction": 4.06}, "amorphous SiO₂": {"valence": -1.33, "conduction": 7.21}}, "TASK": {"GaN": {"valence": 0.0, "conduction": 3.11}, "amorphous SiO₂": {"valence": -0.91, "conduction": 7.59}}, "r²SCAN": {"GaN": {"valence": 0.0, "conduction": 2.36}, "amorphous SiO₂": {"valence": -0.76, "conduction": 5.6}}, "G₀W₀ from HSE06, in the bulk crystal, on HSE06's scale, with no like correction to the defect's levels": {"known_error": "G₀W₀'s edges aren't shown to be better than the hybrids'. It has no vertex terms or vibrations, its gap of Si is 1.41 eV, or 26% over the 1.12 measured at room temperature, and a start from r²SCAN made seven crystals' gaps 6 to 15% narrower.", "GaN": {"valence": -0.8, "conduction": 3.11}}}, "binding_energy_eV": {"against a free H atom": {"with both in charge +5": {"HSE06": 3.4, "HISS": 3.76, "r²SCAN": 2.55}, "with both in charge +4": {"HSE06": 4.23, "HISS": 4.49, "r²SCAN": 4.19}, "with both in charge +3": {"HSE06": 3.12, "HISS": 3.41, "r²SCAN": 3.28}, "with both in charge +2": {"HSE06": 2.51, "HISS": 2.51, "r²SCAN": 2.65}, "with both in charge +1": {"HSE06": 4.36, "HISS": 4.56, "r²SCAN": 4.62}, "with both in charge 0": {"HSE06": 4.67, "HISS": 4.86, "r²SCAN": 4.42}, "with both in charge −1": {"HSE06": 0.86, "HISS": 0.82, "r²SCAN": 1.01}, "at the valence edge": {"HSE06": 4.08, "HISS": 4.39, "r²SCAN": 3.9}, "at mid-gap": {"HSE06": 3.92, "HISS": 3.98, "r²SCAN": 3.74}, "at the conduction edge": {"HSE06": 2.31, "HISS": 1.96, "r²SCAN": 2.56}}, "against interstitial H, as found at one place 4.8 Å into the GaN": {"at the valence edge, where HSE06 gives that the charge +1": {"r²SCAN": 1.47}, "at mid-gap, where HSE06 gives that the charge +1": {"HSE06": 2.57, "r²SCAN": 2.49}, "at the conduction edge, where HSE06 gives that the charge −1": {"HSE06": 1.81, "r²SCAN": 2.21}}}, "reaction_energy_at_mid-gap_eV": {"exchanging atoms with H₂ molecules": {"HSE06": -1.65, "HISS": -1.72, "r²SCAN": -1.41}}, "effect on the gap of GaN": {"bare, it has a deep level in the gap; with the passivant, it has a deep level in the gap": ["HSE06", "HISS", "TASK", "r²SCAN"]}, "lowest_held_charges_as_the_Fermi_level_rises_through_that_gap": {"bare": {"HSE06": ["+5", "+3", "−1"], "HISS": ["+5", "+3", "−1"], "TASK": ["+4", "+3", "−1"], "r²SCAN": ["+3", "−1"]}, "passivated": {"HSE06": ["+4", "0"], "HISS": ["+6", "+4", "0"], "TASK": ["+4", "0"], "r²SCAN": ["+4", "0"]}}, "charge_transition_levels_eV": {"bare": {"+5/+4, which are never the lowest together in HSE06": {"HSE06": 0.14, "HISS": 0.5, "TASK": -0.4, "r²SCAN": -0.54}, "+5/+3": {"HSE06": 0.14, "HISS": 0.48, "TASK": -0.12, "r²SCAN": -0.41}, "+4/+3, which are never the lowest together in HSE06": {"HSE06": 0.13, "HISS": 0.46, "TASK": 0.15, "r²SCAN": -0.29}, "+3/+2, which are never the lowest together in HSE06": {"HSE06": 1.43, "HISS": 1.78, "TASK": 1.03, "r²SCAN": 0.81}, "+3/−1": {"HSE06": 1.19, "HISS": 1.46, "TASK": 0.44, "r²SCAN": 0.57}, "+2/+1, which are never the lowest together in HSE06": {"HSE06": 1.89, "HISS": 2.07, "TASK": 0.75, "r²SCAN": 1.2}, "+1/0, which are never the lowest together in HSE06": {"HSE06": 0.58, "HISS": 0.86, "TASK": -0.46, "r²SCAN": -0.24}, "0/−1, which are never the lowest together in HSE06": {"HSE06": 0.86, "HISS": 1.15, "TASK": 0.43, "r²SCAN": 0.51}}, "passivated": {"+6/+5, which are never the lowest together in HSE06": {"HSE06": 0.4, "HISS": 0.63, "TASK": 0.02, "r²SCAN": 0.81}, "+6/+4": {"HSE06": -0.14, "HISS": 0.2, "TASK": -0.41, "r²SCAN": -0.69}, "+5/+4, which are never the lowest together in HSE06": {"HSE06": -0.68, "HISS": -0.23, "TASK": -0.84, "r²SCAN": -2.18}, "+4/+3, which are never the lowest together in HSE06": {"HSE06": 1.23, "HISS": 1.54, "TASK": 0.86, "r²SCAN": 0.62}, "+4/0": {"HSE06": 0.9, "HISS": 1.2, "TASK": 0.22, "r²SCAN": 0.31}, "+3/+2, which are never the lowest together in HSE06": {"HSE06": 2.04, "HISS": 2.68, "TASK": 1.65, "r²SCAN": 1.44}, "+2/+1, which are never the lowest together in HSE06": {"HSE06": 0.05, "HISS": 0.02, "TASK": -1.55, "r²SCAN": -0.77}, "+1/0, which are never the lowest together in HSE06": {"HSE06": 0.27, "HISS": 0.56, "TASK": -0.09, "r²SCAN": -0.04}, "0/−1, which are never the lowest together in HSE06": {"HSE06": 4.67, "HISS": 5.19, "TASK": 4.28, "r²SCAN": 3.92}, "0/−2": {"HSE06": 4.02, "HISS": 4.58, "TASK": 3.61, "r²SCAN": 3.37}, "−1/−2, which are never the lowest together in HSE06": {"HSE06": 3.37, "HISS": 3.97, "TASK": 2.94, "r²SCAN": 2.82}}}, "agreement_of_the_functionals": {"spread_of_the_binding_energy_at_mid-gap": "0.24 eV, or 6% of HSE06's binding energy", "all_give_the_reaction_with_the_elements_one_sign": true}, "bare_at_mid-gap_in_HSE06": [{"charge": "−1", "net_spin_moment_mu_B": 0, "atoms": [{"atom": "C267", "bonds_angstrom": {"Ga149": 1.897, "Ga147": 1.946, "Ga146": 1.957, "Ga118": 1.993}, "bond_angles_degrees": [97.0, 107.5, 110.7, 112.4, 113.8, 114.0], "iao_charge": -0.95}, {"atom": "Ga136", "bonds_angstrom": {"N129": 1.871, "N122": 1.894, "N121": 1.905}, "bond_angles_degrees": [113.8, 116.2, 119.6], "iao_charge": 0.97, "iao_charge_in_the_clean_stack": 0.96}, {"atom": "O153", "bonds_angstrom": {"Si185": 1.63, "Ga150": 1.85}, "bond_angles_degrees": [115.6], "iao_charge": -0.86, "iao_charge_in_the_clean_stack": -0.81}, {"atom": "Ga149", "bonds_angstrom": {"C267": 1.897, "N123": 1.897, "N135": 1.927}, "bond_angles_degrees": [111.4, 118.5, 118.9], "iao_charge": 0.89, "iao_charge_in_the_clean_stack": 0.98}, {"atom": "O152", "bonds_angstrom": {"Si201": 1.598, "Ga148": 1.804}, "bond_angles_degrees": [127.1], "iao_charge": -0.87, "iao_charge_in_the_clean_stack": -0.81}], "new_bonds_angstrom": {"Ga118–C267": 1.99, "Ga146–C267": 1.96, "Ga147–C267": 1.95, "Ga149–C267": 1.9}, "broken_bonds_angstrom": {"Ga136–O153": 2.88, "Ga149–O152": 3.19}, "largest_move_of_a_host_atom_angstrom": {"within 5 Å": 0.9, "beyond": 0.51}, "localised_orbitals": [{"eV": 0.18, "spin": "both", "filling": 1.0, "share_on_the_near_atoms": 0.79, "largest_shares": {"C267": 0.31, "Ga118": 0.08, "O247": 0.07, "N101": 0.06}}, {"eV": 0.68, "spin": "both", "filling": 1.0, "share_on_the_near_atoms": 0.76, "largest_shares": {"C267": 0.26, "N130": 0.09, "N134": 0.08, "Ga147": 0.05}}], "included_correction_for_periodic_images_eV": 0.17}], "passivated_in_HSE06": [{"charge": "+6", "net_spin_moment_mu_B": 0, "atoms": [{"atom": "C267", "bonds_angstrom": {"H155": 1.09, "N123": 1.354, "N135": 1.367}, "bond_angles_degrees": [115.6, 117.1, 127.2], "iao_charge": 0.28}, {"atom": "H268", "bonds_angstrom": {"Si201": 1.589, "Ga146": 1.838}, "bond_angles_degrees": [142.1], "iao_charge": -0.21}, {"atom": "N123", "bonds_angstrom": {"C267": 1.354, "Ga141": 1.956, "Ga108": 2.136, "Ga148": 2.204}, "bond_angles_degrees": [97.1, 97.4, 104.3, 111.5, 121.3, 121.6], "iao_charge": -0.59, "iao_charge_in_the_clean_stack": -0.89}, {"atom": "Ga149", "bonds_angstrom": {"O153": 1.842, "O235": 1.872, "O154": 1.902, "O223": 1.975}, "bond_angles_degrees": [73.5, 77.1, 98.1, 116.2, 143.6, 161.9], "iao_charge": 1.31, "iao_charge_in_the_clean_stack": 0.98}, {"atom": "N135", "bonds_angstrom": {"C267": 1.367, "Ga142": 2.057, "Ga150": 2.069, "Ga120": 2.183}, "bond_angles_degrees": [97.1, 101.9, 107.7, 109.3, 113.8, 125.8], "iao_charge": -0.59, "iao_charge_in_the_clean_stack": -0.84}, {"atom": "Ga136", "bonds_angstrom": {"N129": 1.875, "N122": 1.889, "N121": 1.896}, "bond_angles_degrees": [113.6, 120.5, 122.8], "iao_charge": 0.97, "iao_charge_in_the_clean_stack": 0.96}, {"atom": "O153", "bonds_angstrom": {"Si185": 1.737, "Ga149": 1.842, "Ga150": 2.043}, "bond_angles_degrees": [110.6, 110.7, 136.0], "iao_charge": -0.79, "iao_charge_in_the_clean_stack": -0.81}, {"atom": "Ga141", "bonds_angstrom": {"N125": 1.828, "N126": 1.854, "N123": 1.956}, "bond_angles_degrees": [110.6, 121.7, 124.2], "iao_charge": 0.99, "iao_charge_in_the_clean_stack": 0.65}], "new_bonds_angstrom": {"Ga118–O247": 2.0, "N123–C267": 1.35, "N135–C267": 1.37, "Ga146–H268": 1.84, "Ga147–O247": 1.93, "Ga149–O153": 1.84, "Ga149–O154": 1.9, "Ga149–O223": 1.98, "Ga149–O235": 1.87, "H155–C267": 1.09, "Si201–H268": 1.59, "Si203–O221": 2.13}, "broken_bonds_angstrom": {"N123–Ga149": 5.02, "N135–Ga149": 3.81, "Ga136–O153": 3.54, "Ga141–H155": 3.47, "Ga149–O152": 4.88, "Si201–O247": 4.04}, "largest_move_of_a_host_atom_angstrom": {"within 5 Å": 4.19, "beyond": 0.83}, "localised_orbitals": [{"eV": 0.82, "spin": "both", "filling": 0.0, "share_on_the_near_atoms": 0.79, "largest_shares": {"C267": 0.35, "N135": 0.08, "N123": 0.08, "Ga141": 0.07}}], "included_correction_for_periodic_images_eV": 5.19}, {"charge": "+5", "net_spin_moment_mu_B": 1, "atoms": [{"atom": "C267", "bonds_angstrom": {"H155": 1.082, "N123": 1.438, "N135": 1.449}, "bond_angles_degrees": [115.9, 117.0, 124.5], "iao_charge": 0.01}, {"atom": "H268", "bonds_angstrom": {"Si201": 1.584, "Ga146": 1.852}, "bond_angles_degrees": [142.6], "iao_charge": -0.21}, {"atom": "N123", "bonds_angstrom": {"C267": 1.438, "Ga141": 1.908, "Ga108": 2.029, "Ga148": 2.09}, "bond_angles_degrees": [98.7, 101.0, 104.6, 111.6, 119.1, 119.3], "iao_charge": -0.61, "iao_charge_in_the_clean_stack": -0.89}, {"atom": "Ga149", "bonds_angstrom": {"O153": 1.834, "O154": 1.89, "O235": 1.89, "O223": 2.014}, "bond_angles_degrees": [72.5, 76.2, 98.2, 117.9, 143.0, 159.0], "iao_charge": 1.31, "iao_charge_in_the_clean_stack": 0.98}, {"atom": "N135", "bonds_angstrom": {"C267": 1.449, "Ga142": 1.965, "Ga150": 2.001, "Ga120": 2.071}, "bond_angles_degrees": [97.8, 103.7, 108.9, 111.1, 112.3, 122.3], "iao_charge": -0.62, "iao_charge_in_the_clean_stack": -0.84}, {"atom": "Ga136", "bonds_angstrom": {"N129": 1.879, "N122": 1.889, "N121": 1.9}, "bond_angles_degrees": [113.7, 120.2, 122.8], "iao_charge": 0.96, "iao_charge_in_the_clean_stack": 0.96}, {"atom": "O153", "bonds_angstrom": {"Si185": 1.729, "Ga149": 1.834, "Ga150": 2.095}, "bond_angles_degrees": [110.5, 111.1, 134.6], "iao_charge": -0.79, "iao_charge_in_the_clean_stack": -0.81}, {"atom": "Ga141", "bonds_angstrom": {"N125": 1.845, "N126": 1.874, "N123": 1.908}, "bond_angles_degrees": [110.3, 118.6, 124.8], "iao_charge": 0.97, "iao_charge_in_the_clean_stack": 0.65}], "new_bonds_angstrom": {"Ga118–O247": 1.98, "N123–C267": 1.44, "N135–C267": 1.45, "Ga146–H268": 1.85, "Ga147–O247": 1.92, "Ga149–O153": 1.83, "Ga149–O154": 1.89, "Ga149–O223": 2.01, "Ga149–O235": 1.89, "H155–C267": 1.08, "Si201–H268": 1.58}, "broken_bonds_angstrom": {"N123–Ga149": 5.04, "N135–Ga149": 3.81, "Ga136–O153": 3.51, "Ga141–H155": 3.36, "Ga149–O152": 4.89, "Si201–O247": 4.08}, "largest_move_of_a_host_atom_angstrom": {"within 5 Å": 4.16, "beyond": 0.58}, "hirshfeld_spins": {"C267": 0.56}, "hyperfine_couplings_MHz": [{"atom": "Ga141", "isotope": "Ga-69", "isotropic": 502.1, "principal_values": [488.7, 489.9, 527.7]}, {"atom": "Ga142", "isotope": "Ga-69", "isotropic": 419.0, "principal_values": [406.1, 406.3, 444.7]}, {"atom": "C267", "isotope": "C-13", "isotropic": 146.4, "principal_values": [67.7, 69.2, 302.4]}, {"atom": "H155", "isotope": "H-1", "isotropic": -62.8, "principal_values": [-99.0, -62.1, -27.3]}], "localised_orbitals": [{"eV": -0.18, "spin": "up", "filling": 1.0, "share_on_the_near_atoms": 0.87, "largest_shares": {"C267": 0.43, "N135": 0.1, "N123": 0.09, "H155": 0.07}}], "included_correction_for_periodic_images_eV": 3.67}, {"charge": "+4", "net_spin_moment_mu_B": 0, "atoms": [{"atom": "C267", "bonds_angstrom": {"H155": 1.092, "N135": 1.345, "N123": 1.376}, "bond_angles_degrees": [114.5, 117.3, 127.9], "iao_charge": 0.28}, {"atom": "H268", "bonds_angstrom": {"Si201": 1.608, "Ga146": 1.816}, "bond_angles_degrees": [141.3], "iao_charge": -0.21}, {"atom": "N123", "bonds_angstrom": {"C267": 1.376, "Ga141": 1.957, "Ga108": 2.061, "Ga148": 2.185}, "bond_angles_degrees": [98.9, 100.7, 104.2, 107.4, 121.0, 121.7], "iao_charge": -0.6, "iao_charge_in_the_clean_stack": -0.89}, {"atom": "Ga149", "bonds_angstrom": {"O235": 2.266}, "iao_charge": 0.51, "iao_charge_in_the_clean_stack": 0.98}, {"atom": "N135", "bonds_angstrom": {"C267": 1.345, "Ga120": 2.066, "Ga150": 2.139, "Ga142": 2.176}, "bond_angles_degrees": [97.4, 99.1, 103.6, 112.1, 117.3, 125.8], "iao_charge": -0.58, "iao_charge_in_the_clean_stack": -0.84}, {"atom": "Ga136", "bonds_angstrom": {"N129": 1.87, "N121": 1.904, "N122": 1.905}, "bond_angles_degrees": [115.6, 117.9, 120.4], "iao_charge": 0.98, "iao_charge_in_the_clean_stack": 0.96}, {"atom": "O153", "bonds_angstrom": {"Si185": 1.659, "Ga150": 1.845}, "bond_angles_degrees": [115.0], "iao_charge": -0.83, "iao_charge_in_the_clean_stack": -0.81}, {"atom": "Ga141", "bonds_angstrom": {"N125": 1.836, "N126": 1.855, "N123": 1.957}, "bond_angles_degrees": [109.2, 120.8, 122.4], "iao_charge": 1.0, "iao_charge_in_the_clean_stack": 0.65}], "new_bonds_angstrom": {"Ga118–O247": 1.99, "N123–C267": 1.38, "N135–C267": 1.34, "Ga146–H268": 1.82, "Ga147–O247": 1.94, "Ga149–O235": 2.27, "H155–C267": 1.09, "Si201–H268": 1.61}, "broken_bonds_angstrom": {"N123–Ga149": 4.4, "N135–Ga149": 3.6, "Ga136–O153": 3.15, "Ga141–H155": 3.32, "Ga149–O152": 3.88, "Si201–O247": 4.06}, "largest_move_of_a_host_atom_angstrom": {"within 5 Å": 3.35, "beyond": 0.47}, "localised_orbitals": [{"eV": 1.71, "spin": "both", "filling": 0.0, "share_on_the_near_atoms": 0.75, "largest_shares": {"C267": 0.33, "N135": 0.09, "Ga141": 0.08, "Ga142": 0.07}}], "included_correction_for_periodic_images_eV": 2.08}, {"charge": "+3", "net_spin_moment_mu_B": 1, "atoms": [{"atom": "C267", "bonds_angstrom": {"H155": 1.081, "N123": 1.442, "N135": 1.442}, "bond_angles_degrees": [114.7, 116.8, 125.1], "iao_charge": 0.02}, {"atom": "H268", "bonds_angstrom": {"Si201": 1.605, "Ga146": 1.821}, "bond_angles_degrees": [141.9], "iao_charge": -0.21}, {"atom": "N123", "bonds_angstrom": {"C267": 1.442, "Ga141": 1.912, "Ga108": 2.008, "Ga148": 2.089}, "bond_angles_degrees": [99.2, 103.0, 105.4, 111.9, 116.0, 119.2], "iao_charge": -0.61, "iao_charge_in_the_clean_stack": -0.89}, {"atom": "Ga149", "bonds_angstrom": {}, "iao_charge": 0.51, "iao_charge_in_the_clean_stack": 0.98}, {"atom": "N135", "bonds_angstrom": {"C267": 1.442, "Ga142": 2.0, "Ga120": 2.011, "Ga150": 2.051}, "bond_angles_degrees": [98.9, 101.2, 109.4, 111.1, 114.7, 121.2], "iao_charge": -0.62, "iao_charge_in_the_clean_stack": -0.84}, {"atom": "Ga136", "bonds_angstrom": {"N129": 1.874, "N121": 1.904, "N122": 1.905}, "bond_angles_degrees": [115.3, 117.7, 120.8], "iao_charge": 0.97, "iao_charge_in_the_clean_stack": 0.96}, {"atom": "O153", "bonds_angstrom": {"Si185": 1.654, "Ga150": 1.861}, "bond_angles_degrees": [117.5], "iao_charge": -0.83, "iao_charge_in_the_clean_stack": -0.81}, {"atom": "Ga141", "bonds_angstrom": {"N125": 1.856, "N126": 1.871, "N123": 1.912}, "bond_angles_degrees": [109.9, 118.1, 122.2], "iao_charge": 0.98, "iao_charge_in_the_clean_stack": 0.65}], "new_bonds_angstrom": {"Ga118–O247": 1.96, "N123–C267": 1.44, "N135–C267": 1.44, "Ga146–H268": 1.82, "Ga147–O247": 1.93, "H155–C267": 1.08, "Si201–H268": 1.61}, "broken_bonds_angstrom": {"N123–Ga149": 4.34, "N135–Ga149": 3.49, "Ga136–O153": 3.19, "Ga141–H155": 3.38, "Ga149–O152": 3.91, "Si201–O247": 4.12}, "largest_move_of_a_host_atom_angstrom": {"within 5 Å": 3.28, "beyond": 0.43}, "hirshfeld_spins": {"C267": 0.55}, "hyperfine_couplings_MHz": [{"atom": "Ga141", "isotope": "Ga-69", "isotropic": 535.7, "principal_values": [522.0, 523.7, 561.4]}, {"atom": "Ga142", "isotope": "Ga-69", "isotropic": 380.4, "principal_values": [367.1, 367.2, 406.9]}, {"atom": "C267", "isotope": "C-13", "isotropic": 152.3, "principal_values": [75.3, 77.0, 304.5]}, {"atom": "H155", "isotope": "H-1", "isotropic": -57.6, "principal_values": [-92.8, -57.5, -22.7]}], "localised_orbitals": [{"eV": 0.66, "spin": "up", "filling": 1.0, "share_on_the_near_atoms": 0.83, "largest_shares": {"C267": 0.42, "N135": 0.1, "N123": 0.08}}], "included_correction_for_periodic_images_eV": 1.18}, {"charge": "+2", "net_spin_moment_mu_B": 0, "atoms": [{"atom": "C267", "bonds_angstrom": {"H155": 1.094, "N123": 1.298, "N135": 1.41}, "bond_angles_degrees": [113.7, 116.1, 130.0], "iao_charge": 0.24}, {"atom": "H268", "bonds_angstrom": {"Si201": 1.597, "Ga146": 1.841}, "bond_angles_degrees": [138.6], "iao_charge": -0.21}, {"atom": "N123", "bonds_angstrom": {"C267": 1.298, "Ga108": 1.932, "Ga148": 2.05}, "bond_angles_degrees": [104.4, 125.5, 128.4], "iao_charge": -0.52, "iao_charge_in_the_clean_stack": -0.89}, {"atom": "Ga141", "bonds_angstrom": {"N125": 2.123, "N126": 2.269}, "bond_angles_degrees": [93.5], "iao_charge": 0.36, "iao_charge_in_the_clean_stack": 0.65}, {"atom": "Ga149", "bonds_angstrom": {}, "iao_charge": 0.51, "iao_charge_in_the_clean_stack": 0.98}, {"atom": "N135", "bonds_angstrom": {"C267": 1.41, "Ga120": 2.021, "Ga150": 2.089, "Ga142": 2.121}, "bond_angles_degrees": [99.2, 99.5, 104.2, 112.4, 114.5, 126.2], "iao_charge": -0.62, "iao_charge_in_the_clean_stack": -0.84}, {"atom": "Ga136", "bonds_angstrom": {"N129": 1.882, "N122": 1.903, "N121": 1.905}, "bond_angles_degrees": [113.9, 117.7, 122.2], "iao_charge": 0.97, "iao_charge_in_the_clean_stack": 0.96}, {"atom": "O153", "bonds_angstrom": {"Si185": 1.657, "Ga150": 1.862}, "bond_angles_degrees": [117.6], "iao_charge": -0.83, "iao_charge_in_the_clean_stack": -0.81}], "new_bonds_angstrom": {"Ga118–O247": 1.98, "N123–C267": 1.3, "N135–C267": 1.41, "Ga146–H268": 1.84, "Ga147–O247": 1.93, "H155–C267": 1.09, "Si201–H268": 1.6}, "broken_bonds_angstrom": {"N123–Ga141": 2.75, "N123–Ga149": 4.42, "N135–Ga149": 3.5, "Ga136–O153": 3.19, "Ga141–H155": 3.12, "Ga149–O152": 3.96, "Si201–O247": 4.07}, "largest_move_of_a_host_atom_angstrom": {"within 5 Å": 3.31, "beyond": 0.41}, "localised_orbitals": [{"eV": 1.2, "spin": "both", "filling": 1.0, "share_on_the_near_atoms": 0.56, "largest_shares": {"Ga141": 0.47, "N125": 0.15, "N126": 0.09}}], "included_correction_for_periodic_images_eV": 0.59}, {"charge": "+1", "net_spin_moment_mu_B": 1, "atoms": [{"atom": "C267", "bonds_angstrom": {"Ga149": 1.924, "Ga146": 1.985, "Ga118": 2.03, "Ga147": 2.077}, "bond_angles_degrees": [97.7, 104.8, 110.0, 110.8, 113.3, 119.5], "iao_charge": -0.78}, {"atom": "H268", "bonds_angstrom": {"O247": 0.98}, "iao_charge": 0.41}, {"atom": "Ga136", "bonds_angstrom": {"N129": 1.876, "N122": 1.896, "N121": 1.902}, "bond_angles_degrees": [112.7, 116.8, 120.2], "iao_charge": 0.98, "iao_charge_in_the_clean_stack": 0.96}, {"atom": "O153", "bonds_angstrom": {"Si185": 1.63, "Ga150": 1.843}, "bond_angles_degrees": [116.8], "iao_charge": -0.86, "iao_charge_in_the_clean_stack": -0.81}, {"atom": "Ga149", "bonds_angstrom": {"N135": 1.878, "N123": 1.886, "C267": 1.924}, "bond_angles_degrees": [114.4, 114.7, 120.6], "iao_charge": 0.91, "iao_charge_in_the_clean_stack": 0.98}, {"atom": "O152", "bonds_angstrom": {"Si201": 1.565, "Ga148": 1.816}, "bond_angles_degrees": [134.7], "iao_charge": -0.87, "iao_charge_in_the_clean_stack": -0.81}], "new_bonds_angstrom": {"Ga118–C267": 2.03, "Ga146–C267": 1.99, "Ga147–C267": 2.08, "Ga149–C267": 1.92, "O247–H268": 0.98}, "broken_bonds_angstrom": {"Ga136–O153": 2.86, "Ga149–O152": 3.15}, "largest_move_of_a_host_atom_angstrom": {"within 5 Å": 0.76, "beyond": 0.35}, "hirshfeld_spins": {"C267": 0.41, "N134": 0.08, "Ga147": 0.08, "N130": 0.06}, "hyperfine_couplings_MHz": [{"atom": "C267", "isotope": "C-13", "isotropic": 37.4, "principal_values": [-10.7, -9.8, 132.6]}, {"atom": "Ga147", "isotope": "Ga-69", "isotropic": -50.4, "principal_values": [-86.9, -85.1, 20.7]}, {"atom": "Ga146", "isotope": "Ga-69", "isotropic": -26.8, "principal_values": [-48.2, -45.0, 12.8]}, {"atom": "N134", "isotope": "N-14", "isotropic": 7.0, "principal_values": [1.9, 2.0, 17.0]}], "localised_orbitals": [{"eV": 0.58, "spin": "down", "filling": 0.0, "share_on_the_near_atoms": 0.81, "largest_shares": {"C267": 0.39, "Ga147": 0.08, "N134": 0.08, "N130": 0.06}}], "included_correction_for_periodic_images_eV": 0.14}, {"charge": "0", "net_spin_moment_mu_B": 0, "atoms": [{"atom": "C267", "bonds_angstrom": {"Ga149": 1.897, "Ga146": 1.929, "Ga147": 1.95, "Ga118": 2.007}, "bond_angles_degrees": [96.7, 103.6, 110.7, 113.1, 115.2, 115.3], "iao_charge": -0.96}, {"atom": "H268", "bonds_angstrom": {"O247": 0.975}, "iao_charge": 0.41}, {"atom": "Ga136", "bonds_angstrom": {"N129": 1.871, "N122": 1.896, "N121": 1.902}, "bond_angles_degrees": [113.4, 116.2, 119.8], "iao_charge": 0.97, "iao_charge_in_the_clean_stack": 0.96}, {"atom": "O153", "bonds_angstrom": {"Si185": 1.628, "Ga150": 1.855}, "bond_angles_degrees": [116.5], "iao_charge": -0.86, "iao_charge_in_the_clean_stack": -0.81}, {"atom": "Ga149", "bonds_angstrom": {"N123": 1.895, "C267": 1.897, "N135": 1.916}, "bond_angles_degrees": [112.3, 118.5, 119.0], "iao_charge": 0.89, "iao_charge_in_the_clean_stack": 0.98}, {"atom": "O152", "bonds_angstrom": {"Si201": 1.564, "Ga148": 1.822}, "bond_angles_degrees": [134.4], "iao_charge": -0.87, "iao_charge_in_the_clean_stack": -0.81}], "new_bonds_angstrom": {"Ga118–C267": 2.01, "Ga146–C267": 1.93, "Ga147–C267": 1.95, "Ga149–C267": 1.9, "O247–H268": 0.97}, "broken_bonds_angstrom": {"Ga136–O153": 2.86, "Ga149–O152": 3.15}, "largest_move_of_a_host_atom_angstrom": {"within 5 Å": 0.84, "beyond": 0.38}, "localised_orbitals": [{"eV": -0.3, "spin": "both", "filling": 1.0, "share_on_the_near_atoms": 0.51, "largest_shares": {"C267": 0.27, "Ga118": 0.06, "N104": 0.06, "N101": 0.05}}, {"eV": 0.13, "spin": "both", "filling": 1.0, "share_on_the_near_atoms": 0.5, "largest_shares": {"C267": 0.22, "N134": 0.08, "N123": 0.06, "N130": 0.06}}], "included_correction_for_periodic_images_eV": 0.0, "near_atoms_angstrom": {"Ga146": [0.01, -0.88, -1.03], "O247": [0.29, -1.2, 0.88], "H268": [-0.44, -0.94, 1.47], "C267": [0.44, 0.94, -1.47], "Ga147": [-0.79, 2.28, -0.78], "Si201": [1.78, -1.06, 1.7], "N128": [-1.82, -1.4, -1.42], "O241": [-0.77, 2.62, 1.02], "Ga149": [2.27, 1.42, -1.25], "O260": [1.61, 0.3, 2.57], "O152": [2.92, -1.02, 0.64], "O233": [-0.65, -0.73, 3.27], "O229": [-3.27, -0.06, 1.1], "N131": [-2.61, 1.72, -1.47], "Ga148": [3.07, -1.55, -1.1], "Ga118": [0.45, 0.95, -3.48], "Si182": [0.5, 0.4, 3.74], "O242": [1.86, -2.31, 2.67], "N123": [3.61, 0.19, -1.75], "O225": [-1.98, -2.84, 2.25], "N134": [-0.33, 4.05, -1.58], "Si180": [-1.29, -2.24, 3.58], "N135": [2.78, 3.24, -1.58], "Ga150": [1.47, 4.54, -1.0], "N122": [4.39, -2.87, -1.62], "O153": [2.21, 5.07, 0.61], "N129": [2.23, -5.16, -1.76], "Si185": [1.68, -5.57, 1.62], "Ga136": [3.97, -4.68, -1.25], "N121": [4.95, 5.54, -1.43]}}, {"charge": "−1", "net_spin_moment_mu_B": 1, "atoms": [{"atom": "C267", "bonds_angstrom": {"Ga147": 1.942, "Ga146": 1.956, "Ga118": 1.976, "Ga149": 2.005}, "bond_angles_degrees": [97.2, 106.3, 108.4, 112.2, 115.1, 117.0], "iao_charge": -0.94}, {"atom": "H268", "bonds_angstrom": {"N135": 1.02, "Ga149": 1.938}, "bond_angles_degrees": [165.5], "iao_charge": 0.26}, {"atom": "Ga149", "bonds_angstrom": {"H268": 1.938, "N123": 1.991, "C267": 2.005, "O152": 2.027}, "bond_angles_degrees": [80.9, 83.8, 92.3, 108.5, 114.8, 161.3], "iao_charge": 0.56, "iao_charge_in_the_clean_stack": 0.98}, {"atom": "N135", "bonds_angstrom": {"H268": 1.02, "Ga150": 1.918, "Ga120": 1.95, "Ga142": 1.958}, "bond_angles_degrees": [98.4, 103.2, 105.0, 110.7, 115.3, 120.6], "iao_charge": -0.82, "iao_charge_in_the_clean_stack": -0.84}], "new_bonds_angstrom": {"Ga118–C267": 1.98, "N135–H268": 1.02, "Ga146–C267": 1.96, "Ga147–C267": 1.94, "Ga149–C267": 2.01, "Ga149–H268": 1.94}, "broken_bonds_angstrom": {"N135–Ga149": 2.94}, "largest_move_of_a_host_atom_angstrom": {"within 5 Å": 0.66, "beyond": 0.41}, "hirshfeld_spins": {"Ga149": 0.47, "C267": 0.12}, "hyperfine_couplings_MHz": [{"atom": "Ga149", "isotope": "Ga-69", "isotropic": 2728.4, "principal_values": [2617.8, 2624.3, 2943.0]}, {"atom": "C267", "isotope": "C-13", "isotropic": 107.9, "principal_values": [95.3, 96.1, 132.4]}, {"atom": "O152", "isotope": "O-17", "isotropic": -29.3, "principal_values": [-38.1, -25.1, -24.6]}, {"atom": "H268", "isotope": "H-1", "isotropic": -18.1, "principal_values": [-35.9, -32.2, 13.7]}], "localised_orbitals": [{"eV": 0.65, "spin": "down", "filling": 1.0, "share_on_the_near_atoms": 0.76, "largest_shares": {"C267": 0.3, "N130": 0.1, "Ga146": 0.08, "N134": 0.08}}, {"eV": 0.67, "spin": "up", "filling": 1.0, "share_on_the_near_atoms": 0.7, "largest_shares": {"C267": 0.24, "N123": 0.1, "Ga147": 0.07, "N130": 0.06}}, {"eV": 0.76, "spin": "down", "filling": 1.0, "share_on_the_near_atoms": 0.73, "largest_shares": {"C267": 0.27, "N123": 0.16, "N131": 0.06, "Ga147": 0.05}}, {"eV": 2.83, "spin": "up", "filling": 1.0, "share_on_the_near_atoms": 0.8, "largest_shares": {"Ga149": 0.38, "C267": 0.15, "H268": 0.11, "N123": 0.06}}], "included_correction_for_periodic_images_eV": 0.11}, {"charge": "−2", "net_spin_moment_mu_B": 0, "atoms": [{"atom": "C267", "bonds_angstrom": {"H268": 1.09, "Ga147": 1.927, "Ga146": 1.939, "Ga118": 1.948}, "bond_angles_degrees": [98.9, 109.3, 109.7, 109.9, 112.7, 115.2], "iao_charge": -0.92}, {"atom": "H268", "bonds_angstrom": {"C267": 1.09}, "iao_charge": 0.18}, {"atom": "N123", "bonds_angstrom": {"Ga108": 1.854, "Ga148": 1.885, "Ga141": 1.898}, "bond_angles_degrees": [109.9, 112.5, 114.6], "iao_charge": -0.9, "iao_charge_in_the_clean_stack": -0.89}, {"atom": "Ga149", "bonds_angstrom": {}, "iao_charge": 0.43, "iao_charge_in_the_clean_stack": 0.98}, {"atom": "N135", "bonds_angstrom": {"Ga150": 1.853, "Ga142": 1.89, "Ga120": 1.891}, "bond_angles_degrees": [106.4, 113.8, 117.1], "iao_charge": -0.9, "iao_charge_in_the_clean_stack": -0.84}, {"atom": "O152", "bonds_angstrom": {"Si201": 1.599, "Ga148": 1.842}, "bond_angles_degrees": [127.2], "iao_charge": -0.85, "iao_charge_in_the_clean_stack": -0.81}], "new_bonds_angstrom": {"Ga118–C267": 1.95, "Ga146–C267": 1.94, "Ga147–C267": 1.93, "C267–H268": 1.09}, "broken_bonds_angstrom": {"N123–Ga149": 2.44, "N135–Ga149": 2.69, "Ga149–O152": 2.54}, "largest_move_of_a_host_atom_angstrom": {"within 5 Å": 1.41, "beyond": 0.57}, "localised_orbitals": [{"eV": 0.79, "spin": "both", "filling": 1.0, "share_on_the_near_atoms": 0.65, "largest_shares": {"C267": 0.18, "N135": 0.09, "Ga118": 0.05, "N123": 0.05}}, {"eV": 0.99, "spin": "both", "filling": 1.0, "share_on_the_near_atoms": 0.75, "largest_shares": {"C267": 0.18, "N123": 0.1, "N135": 0.08, "N130": 0.06}}, {"eV": 1.41, "spin": "both", "filling": 1.0, "share_on_the_near_atoms": 0.73, "largest_shares": {"N123": 0.2, "N135": 0.15, "C267": 0.11, "N130": 0.05}}, {"eV": 2.17, "spin": "both", "filling": 1.0, "share_on_the_near_atoms": 0.75, "largest_shares": {"Ga149": 0.4, "N135": 0.14, "N123": 0.12}}], "included_correction_for_periodic_images_eV": 0.45}], "hydrogen's_vibrations_in_r²SCAN": {"charge": "0", "stretches_with_only_that_bond's_atoms_moving_per_cm": [{"bond": "O247–H268", "length_angstrom": 0.978, "with_H": {"harmonic": 3498, "anharmonic_fundamental": 3268}, "with_D": {"harmonic": 2546, "anharmonic_fundamental": 2425}}], "harmonic_modes_of_its_H_with_all_other_atoms_held_per_cm": [673, 1041, 3401], "their_zero_point_energy_eV": {"H": 0.317, "D": 0.224}}, "higher_forms_with_the_passivant": {"charge +6": {"r²SCAN": [{"eV_higher": 0.49, "net_spin_moment_mu_B": 0, "new_bonds_angstrom": {"N123–C267": 1.36, "N135–C267": 1.37, "Ga144–O261": 2.2, "Ga146–Ga147": 2.84, "Ga149–O153": 1.84, "Ga149–O154": 1.91, "Ga149–O223": 2.01, "Ga149–O235": 1.88, "H155–C267": 1.1, "O247–H268": 0.99}, "broken_bonds_angstrom": {"N123–Ga149": 5.0, "N135–Ga149": 3.8, "Ga136–O153": 3.51, "Ga141–H155": 3.54, "Ga149–O152": 4.91}}, {"eV_higher": 0.95, "net_spin_moment_mu_B": 0, "new_bonds_angstrom": {"N123–C267": 1.36, "N135–C267": 1.38, "Ga149–O153": 1.85, "Ga149–O154": 1.91, "Ga149–O223": 2.0, "Ga149–O235": 1.88, "H155–C267": 1.1, "O241–H268": 0.97}, "broken_bonds_angstrom": {"N123–Ga149": 5.01, "N135–Ga149": 3.8, "Ga136–O153": 3.49, "Ga141–H155": 3.56, "Ga149–O152": 4.87}}, {"eV_higher": 3.16, "net_spin_moment_mu_B": 0, "new_bonds_angstrom": {"N123–C267": 1.35, "N135–C267": 1.37, "Ga144–O261": 2.16, "Ga149–O153": 1.83, "Ga149–O154": 1.97, "Ga149–O223": 1.98, "Ga149–O235": 1.83, "O154–H268": 0.98, "H155–C267": 1.09, "Si203–O221": 1.96}, "broken_bonds_angstrom": {"N123–Ga149": 4.9, "N135–Ga149": 3.8, "Ga136–O153": 3.69, "Ga141–H155": 3.67, "Ga142–O154": 3.12, "Ga149–O152": 4.61}}]}, "charge +5": {"HSE06": [{"eV_higher": 0.94, "net_spin_moment_mu_B": 1, "new_bonds_angstrom": {"N123–C267": 1.36, "N135–C267": 1.36, "Ga149–O241": 1.98, "Ga149–O254": 2.11, "Ga149–O260": 2.09, "O154–H268": 0.98, "H155–C267": 1.09}, "broken_bonds_angstrom": {"N123–Ga149": 4.7, "N135–Ga149": 4.07, "Ga136–O153": 3.32, "Ga141–H155": 3.48, "Ga149–O152": 3.88}}]}, "charge +4": {"r²SCAN": [{"eV_higher": 0.58, "net_spin_moment_mu_B": 0, "new_bonds_angstrom": {"N123–C267": 1.38, "N135–C267": 1.36, "Ga149–O235": 2.28, "H155–C267": 1.09, "O247–H268": 0.99}, "broken_bonds_angstrom": {"N123–Ga149": 4.3, "N135–Ga149": 3.51, "Ga136–O153": 3.16, "Ga141–H155": 3.49, "Ga149–O152": 3.84}}, {"eV_higher": 1.07, "net_spin_moment_mu_B": 0, "new_bonds_angstrom": {"N123–C267": 1.39, "N135–C267": 1.36, "Ga149–O235": 2.29, "O152–H268": 0.98, "H155–C267": 1.09}, "broken_bonds_angstrom": {"N123–Ga149": 4.2, "N135–Ga149": 3.44, "Ga136–O153": 3.18, "Ga141–H155": 3.65, "Ga149–O152": 3.97}}, {"eV_higher": 1.29, "net_spin_moment_mu_B": 0, "new_bonds_angstrom": {"N123–C267": 1.35, "N135–C267": 1.37, "Ga144–O261": 2.27, "Ga149–O241": 2.18, "Ga149–O260": 2.26, "O154–H268": 0.99, "H155–C267": 1.09}, "broken_bonds_angstrom": {"N123–Ga149": 4.01, "N135–Ga149": 3.55, "Ga136–O153": 3.21, "Ga141–H155": 3.8, "Ga149–O152": 3.54}}, {"eV_higher": 1.33, "net_spin_moment_mu_B": 0, "new_bonds_angstrom": {"N123–C267": 1.37, "N135–C267": 1.37, "Ga149–O260": 2.14, "O153–H268": 0.98, "H155–C267": 1.09}, "broken_bonds_angstrom": {"N123–Ga149": 4.26, "N135–Ga149": 3.75, "Ga136–O153": 3.08, "Ga141–H155": 3.59, "Ga149–O152": 3.53}}]}, "charge +3": {"HSE06": [{"eV_higher": 0.17, "net_spin_moment_mu_B": 1, "new_bonds_angstrom": {"Ga118–O247": 1.99, "N123–C267": 1.32, "N135–C267": 1.39, "Ga146–H268": 1.83, "Ga147–O247": 1.94, "H155–C267": 1.09, "Si201–H268": 1.6}, "broken_bonds_angstrom": {"N123–Ga141": 2.42, "N123–Ga149": 4.42, "N135–Ga149": 3.56, "Ga136–O153": 3.18, "Ga141–H155": 3.19, "Ga149–O152": 3.92, "Si201–O247": 4.07}}], "r²SCAN": [{"eV_higher": 0.13, "net_spin_moment_mu_B": 1, "new_bonds_angstrom": {"Ga118–O247": 1.99, "N123–C267": 1.33, "N135–C267": 1.4, "Ga146–H268": 1.8, "Ga147–O247": 1.94, "H155–C267": 1.1, "Si201–H268": 1.61}, "broken_bonds_angstrom": {"N123–Ga141": 2.4, "N123–Ga149": 4.41, "N135–Ga149": 3.52, "Ga136–O153": 3.18, "Ga141–H155": 3.22, "Ga149–O152": 3.94, "Si201–O247": 4.06}}]}, "charge +2": {"HSE06": [{"eV_higher": 0.26, "net_spin_moment_mu_B": 2, "new_bonds_angstrom": {"Ga118–O247": 1.96, "N123–C267": 1.44, "N135–C267": 1.45, "Ga146–H268": 1.83, "Ga147–O247": 1.93, "H155–C267": 1.08, "Si201–H268": 1.6}, "broken_bonds_angstrom": {"N123–Ga149": 4.33, "N135–Ga149": 3.42, "Ga136–O153": 3.19, "Ga141–H155": 3.22, "Ga149–O152": 3.95, "Si201–O247": 4.1}}], "r²SCAN": [{"eV_higher": 0.18, "net_spin_moment_mu_B": 2, "new_bonds_angstrom": {"Ga118–O247": 1.96, "N123–C267": 1.44, "N135–C267": 1.46, "Ga146–H268": 1.81, "Ga147–O247": 1.93, "H155–C267": 1.08, "Si201–H268": 1.61}, "broken_bonds_angstrom": {"N123–Ga149": 4.33, "N135–Ga149": 3.39, "Ga136–O153": 3.19, "Ga141–H155": 3.22, "Ga149–O152": 3.98, "Si201–O247": 4.1}}, {"eV_higher": 0.6, "net_spin_moment_mu_B": 0, "new_bonds_angstrom": {"Ga118–C267": 2.07, "N134–C267": 1.59, "N134–H268": 1.02, "Ga139–O151": 2.01, "Ga147–C267": 1.97, "Ga149–C267": 1.97}, "broken_bonds_angstrom": {"N134–Ga139": 3.66, "N134–Ga147": 2.6, "Ga137–O151": 2.71}}, {"eV_higher": 0.67, "net_spin_moment_mu_B": 0, "new_bonds_angstrom": {"N134–H268": 1.02, "Ga146–C267": 1.96, "Ga147–O229": 2.03, "Ga147–C267": 2.01, "Ga149–C267": 2.01, "O247–C267": 1.53}, "broken_bonds_angstrom": {"N134–Ga147": 3.38, "Ga149–O152": 2.9}}, {"eV_higher": 0.72, "net_spin_moment_mu_B": 0, "new_bonds_angstrom": {"Ga147–C267": 2.02, "Ga149–C267": 1.99, "O247–C267": 1.52, "C267–H268": 1.13}}, {"eV_higher": 1.42, "net_spin_moment_mu_B": 0, "new_bonds_angstrom": {"Ga118–C267": 1.98, "N135–H268": 1.02, "Ga146–C267": 2.02, "Ga147–C267": 2.01, "Ga149–C267": 1.95}, "broken_bonds_angstrom": {"Ga120–N135": 3.11}}]}, "charge +1": {"r²SCAN": [{"eV_higher": 1.09, "net_spin_moment_mu_B": 1, "new_bonds_angstrom": {"Ga118–C267": 1.99, "N134–H268": 1.02, "Ga139–O151": 1.95, "Ga146–C267": 2.05, "Ga147–C267": 1.99, "Ga149–C267": 1.93}, "broken_bonds_angstrom": {"N134–Ga139": 3.2, "Ga137–O151": 2.72}}, {"eV_higher": 1.31, "net_spin_moment_mu_B": 1, "new_bonds_angstrom": {"Ga118–C267": 2.06, "N134–H268": 1.01, "Ga146–C267": 2.11, "Ga147–C267": 1.99, "Ga149–C267": 1.97}, "broken_bonds_angstrom": {"N134–Ga147": 3.07}}, {"eV_higher": 1.49, "net_spin_moment_mu_B": 1, "new_bonds_angstrom": {"Ga118–C267": 1.99, "N135–H268": 1.02, "Ga146–C267": 2.1, "Ga147–C267": 1.99, "Ga149–C267": 1.95}, "broken_bonds_angstrom": {"Ga120–N135": 3.11}}, {"eV_higher": 1.71, "net_spin_moment_mu_B": 1, "new_bonds_angstrom": {"Ga118–C267": 2.0, "Ga146–C267": 2.04, "Ga147–C267": 2.01, "Ga149–H155": 1.77, "C267–H268": 1.09}}, {"eV_higher": 2.71, "net_spin_moment_mu_B": 1, "new_bonds_angstrom": {"N134–H268": 1.02, "Ga146–C267": 1.94, "Ga147–O229": 2.03, "Ga147–C267": 2.0, "Ga149–C267": 2.02, "O247–C267": 1.5}, "broken_bonds_angstrom": {"N134–Ga147": 3.43, "Ga137–O151": 2.46, "Ga149–O152": 3.19}}, {"eV_higher": 2.99, "net_spin_moment_mu_B": 1, "new_bonds_angstrom": {"Ga146–H268": 1.89, "Ga147–C267": 2.03, "Ga149–C267": 1.99, "O247–C267": 1.55, "C267–H268": 1.12}, "broken_bonds_angstrom": {"Ga149–O152": 2.88}}, {"eV_higher": 3.06, "net_spin_moment_mu_B": 1, "new_bonds_angstrom": {"Ga118–H268": 1.59, "Ga146–C267": 2.06, "Ga147–C267": 2.12, "Ga149–C267": 2.01, "Ga149–H268": 1.88, "O247–C267": 1.42}, "broken_bonds_angstrom": {"Ga149–O152": 2.95}}, {"eV_higher": 3.26, "net_spin_moment_mu_B": 1, "new_bonds_angstrom": {"Ga118–O247": 1.95, "N123–C267": 1.41, "N135–C267": 1.47, "Ga146–H268": 1.82, "Ga147–O247": 1.93, "Ga149–O153": 2.3, "H155–C267": 1.08, "Si201–H268": 1.6}, "broken_bonds_angstrom": {"N123–Ga149": 4.27, "N135–Ga149": 3.34, "Ga136–O153": 3.2, "Ga141–H155": 3.23, "Ga149–O152": 4.02, "Si201–O247": 4.12}}]}, "charge 0": {"r²SCAN": [{"eV_higher": 0.24, "net_spin_moment_mu_B": 0, "new_bonds_angstrom": {"Ga118–C267": 2.0, "Ga146–C267": 1.94, "Ga147–C267": 1.95, "Ga149–C267": 1.89, "O152–H268": 0.98}, "broken_bonds_angstrom": {"Ga136–O153": 2.82, "Ga149–O152": 3.29}}, {"eV_higher": 1.0, "net_spin_moment_mu_B": 0, "new_bonds_angstrom": {"Ga118–C267": 2.14, "Ga146–C267": 2.07, "Ga147–C267": 2.01, "Ga149–C267": 1.95, "C267–H268": 1.12}, "broken_bonds_angstrom": {"Ga149–O152": 3.17}}, {"eV_higher": 1.22, "net_spin_moment_mu_B": 0, "new_bonds_angstrom": {"Ga146–C267": 2.04, "Ga149–C267": 1.96, "C267–H268": 1.1}}, {"eV_higher": 1.26, "net_spin_moment_mu_B": 0, "new_bonds_angstrom": {"Ga118–C267": 2.02, "N134–H268": 1.02, "Ga146–C267": 1.99, "Ga147–C267": 1.92, "Ga149–C267": 1.91}, "broken_bonds_angstrom": {"N134–Ga147": 2.9, "Ga136–O153": 2.91, "Ga149–O152": 3.15}}, {"eV_higher": 1.29, "net_spin_moment_mu_B": 0, "new_bonds_angstrom": {"Ga118–C267": 1.98, "N134–H268": 1.01, "Ga139–O151": 1.95, "Ga146–C267": 1.94, "Ga147–C267": 1.93, "Ga149–C267": 1.89}, "broken_bonds_angstrom": {"N134–Ga139": 3.12, "Ga137–O151": 2.66, "Ga149–O152": 3.09}}, {"eV_higher": 1.35, "net_spin_moment_mu_B": 0, "new_bonds_angstrom": {"Ga118–C267": 2.03, "N131–H268": 1.02, "Ga146–C267": 1.97, "Ga147–C267": 1.91, "Ga149–C267": 1.93}, "broken_bonds_angstrom": {"N131–Ga147": 2.94, "Ga136–O153": 2.89, "Ga149–O152": 3.11}}, {"eV_higher": 1.68, "net_spin_moment_mu_B": 0, "new_bonds_angstrom": {"Ga118–C267": 1.97, "N135–H268": 1.02, "Ga146–C267": 1.96, "Ga147–C267": 1.94, "Ga149–C267": 1.92}, "broken_bonds_angstrom": {"Ga120–N135": 3.06}}]}, "charge −1": {"HSE06": [{"eV_higher": 0.14, "net_spin_moment_mu_B": 1, "new_bonds_angstrom": {"Ga118–C267": 2.0, "Ga146–C267": 1.99, "Ga147–C267": 1.96, "Ga149–H268": 1.81, "C267–H268": 1.12}, "broken_bonds_angstrom": {"Ga149–O152": 3.1}}], "r²SCAN": [{"eV_higher": 0.1, "net_spin_moment_mu_B": 1, "new_bonds_angstrom": {"Ga118–C267": 1.99, "Ga146–C267": 1.98, "Ga147–C267": 1.96, "Ga149–H268": 1.78, "C267–H268": 1.12}, "broken_bonds_angstrom": {"Ga149–O152": 3.11}}, {"eV_higher": 0.18, "net_spin_moment_mu_B": 1, "new_bonds_angstrom": {"Ga118–C267": 1.98, "Ga146–C267": 1.98, "Ga147–C267": 1.96, "Ga149–H268": 1.81, "C267–H268": 1.09}, "broken_bonds_angstrom": {"Ga149–O152": 3.06}}]}, "charge −2": {"r²SCAN": [{"eV_higher": 0.74, "net_spin_moment_mu_B": 0, "new_bonds_angstrom": {"Ga118–C267": 1.96, "N135–H268": 1.03, "Ga146–C267": 1.94, "Ga147–C267": 1.93, "Ga149–C267": 2.1, "Ga149–H268": 1.9}, "broken_bonds_angstrom": {"N135–Ga149": 2.91, "Ga136–O153": 2.66}}]}}, "run_times": ["r²SCAN relaxation in our DFT code, 28 runs (266 to 267 atoms): 59 to 561 s each on 16 vCPUs (AMD EPYC, Intel Xeon).", "search of the defect's forms with the learned potential PET-MAD, 6 runs (266 to 267 atoms): 181 to 942 s each on 16 vCPUs (AMD EPYC).", "r²SCAN single point with a search for lower states in our DFT code, 4 runs (266 to 267 atoms): 203 to 272 s each on 16 vCPUs (AMD EPYC).", "r²SCAN rough single points on the proposed forms in our DFT code, 13 runs (266 to 267 atoms): 127 to 200 s each on 16 vCPUs (AMD EPYC, AMD EPYC 9755, Intel Xeon 6975P-C).", "r²SCAN relaxation in our DFT code, 113 runs (266 to 267 atoms): 12 to 49 s each on one H100.", "relaxations with a learned potential, and not DFT, 30 runs (266 to 267 atoms): 4 to 23 s each on one shared H100.", "r²SCAN single point with a search for lower states in our DFT code, 24 runs (266 to 267 atoms): 13 to 51 s each on one H100.", "HSE06 relaxation in our DFT code (266 atoms): 371 s on 16 vCPUs (AMD EPYC).", "HSE06 single point with a search for lower states in our DFT code, 3 runs (266 to 267 atoms): 37 to 42 s each on one H200.", "HSE06 relaxation in our DFT code, 22 runs (266 to 267 atoms): 17 to 42 s each on one H100.", "HSE06 single point with a search for lower states in our DFT code, 17 runs (266 to 267 atoms): 41 to 69 s each on one H100.", "HISS single point with a search for lower states in our DFT code, 16 runs (266 to 267 atoms): 55 to 74 s each on one H100.", "HISS single point with a search for lower states in our DFT code (266 atoms): 93 s on one H200.", "TASK single point with a search for lower states in our DFT code, 16 runs (266 to 267 atoms): 13 to 29 s each on one H100.", "TASK single point with a search for lower states in our DFT code (266 atoms): 142 s on 16 vCPUs (AMD EPYC).", "r²SCAN displacements of hydrogen in our DFT code (267 atoms): 820 s on 16 vCPUs (Intel Xeon 6975P-C).", "HSE06 relaxation in our DFT code, 4 runs (267 atoms): 19 to 29 s each on one H200."]}